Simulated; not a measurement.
{"formula": "Cu2AsTeSe2", "space_group": "Cmc2_1", "property": "plasma frequency and Fermi velocity", "method": {"name": "r²SCAN", "program": "The DFT code and BoltzTraP2 26.3.1", "known_error": "In our tests on 28 metals, its plasma frequencies missed the measured ones by 13% in the median and were mostly too high, most of all in the magnets Fe and FeSn, at 1.7 and 2.6 times the measured."}, "notes": ["BoltzTraP2 interpolated the bands from 120 irreducible k-points. The sums over the Fermi surface are at 300 K, without spin–orbit coupling. The plasma frequency is Drude's, unscreened. All electrons are taken to have one mean free path λ, which isn't calculated. Correlations that make electrons heavier are left out."], "structure": {"cell": {"a": 11.72, "b": 7.627, "c": 6.463}, "sites": [["Cu", "8b", 0.1826, 0.1489, 0], ["As", "4a", 0, 0.2979, 0.4562], ["Te", "4a", 0, 0.2861, 0.8599], ["Se", "8b", 0.1797, 0.1454, 0.3679]], "relaxed_in": "r²SCAN", "starting_structure": "a calculated one from the Alexandria database"}, "values": {"plasma_frequency_eV": 2.23, "rms_fermi_velocity_1e5_m_per_s": 2.93, "resistivity_times_mean_free_path_1e-16_ohm_m2": 29.9, "lowest_plasma_frequency_eV": 1.91, "highest_plasma_frequency_eV": 2.73, "resistivity_times_mean_free_path_along_best_axis_1e-16_ohm_m2": 21.1, "resistivity_times_mean_free_path_along_worst_axis_1e-16_ohm_m2": 39.8}, "ground_state": {"method": "r²SCAN", "program": "dft", "energy_above_hull_meV_per_atom": 63, "magnetic_order": "none"}, "notes_on_the_results": {"notes": ["The plasma frequency is 2.73 eV along c, 1.96 along a and 1.91 along b, with a root mean square of 2.23. On their own k-mesh, these sums have 0.54 states per eV and atom at the Fermi level.", "The resistivity times λ is 21.1 × 10⁻¹⁶ Ω m² along c, 36.2 along a and 39.8 along b, with a harmonic mean of 29.9."]}, "run_times": {"this_property": ["r²SCAN single point with band energies, 3 runs (12 atoms, 150 k-points): from 9 s (bands at 54 k-points) to 44 s (bands at 120 k-points) on 16 vCPUs, summing to 92 s.", "BoltzTraP2, band interpolation and Boltzmann transport, 2 runs (12 atoms, 5 bands): 2 s (120 irreducible k-points) and 4 s (54 irreducible k-points) on 4 vCPUs.", "Together these used 25 vCPU-minutes."]}}